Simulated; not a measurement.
{"formula": "Sr2CdIrO6", "space_group": "P2_1/c", "property": "refractive index and optical absorption", "method": {"name": "r²SCAN by independent particles, moved to HSE06's gap, without excitons, local fields, phonons or spin–orbit coupling", "program": "dft", "known_error": "We have no test on magnets, and in our tests on 54 other crystals with direct gaps over 1.2 eV, it missed the refractive index measured below the gap by 3% on average."}, "notes": ["Spin–orbit coupling, which is left out, may change the gap and this spectrum.", "The onsets share the error of HSE06's gap. In our one test on a magnet of a 4d or 5d metal HSE06's gap was about 2 eV wider than the measured one, and in 44 magnetic insulators of 3d metals it missed by 0.7 eV on average.", "The remaining notes are on the crystal's structure and ground state.", "With spin–orbit coupling a gap in r²SCAN is usually too narrow, so it needn't be nearer the real one than the gap without.", "The magnetic orders were compared without spin–orbit coupling, which is strong on Ir, and can change which is lowest.", "r²SCAN can choose the wrong magnetic order, or give one to a crystal that really has none."], "caution": "Some of these results are doubtful; see the notes after them.", "values": {"refractive_index_at_long_wavelengths": 2.39, "electronic_permittivity": 5.71, "refractive_index_at_589_nm": 2.82, "refractive_index_at_589_nm_by_polarisation": {"at 36° from a": 2.74, "at 15° from c": 2.75, "at 26° from b": 2.96}, "birefringence_at_long_wavelengths": 0.056, "birefringence_at_589_nm": 0.22, "abbe_number": null, "onset_of_direct_absorption_at_1_per_μm_eV": 2.17, "onset_above_band_gap_eV": 0.14, "onset_of_direct_absorption_at_10_per_μm_eV": 2.35, "direct_absorption_at_589_nm_per_μm": 0.36, "efficiency_of_an_ideal_solar_cell_0.5_μm_thick_by_direct_absorption_percent": 18.4}, "structure": {"cell": {"a": 5.716, "b": 5.85, "c": 9.915, "beta": 125.07}, "sites": [["Sr", "4e", 0.2598, 0.0474, 0.7493], ["Cd", "2a", 0, 0, 0], ["Ir", "2d", 0.5, 0, 0.5], ["O", "4e", 0.1875, 0.0257, 0.2702], ["O", "4e", 0.2668, 0.6874, 0.0399], ["O", "4e", 0.3638, 0.2289, 0.0469]], "relaxed_in": "r²SCAN", "starting_structure": "a calculated one from the Alexandria database"}, "ground_state": {"method": "r²SCAN", "program": "dft", "energy_above_hull_meV_per_atom": 0, "magnetic_order": "antiferromagnetic"}, "notes_on_the_results": {"notes": ["Every transition is moved up by 1.16 eV, which makes the least direct gap 2.05 eV, as in HSE06. That is also its band gap, to within 0.02 eV.", "The transition across r²SCAN's least direct gap is forbidden or nearly so: its Kane energy 2|p|²/m is under 0.01 eV. No transition at that point up to 3.0 eV higher has a mean Kane energy of 1 eV.", "Some polarisation reaches 1 per μm at 2.12 eV, and at 2.26 eV all of them do, a spread of 0.15 eV. The first polarisation lies at 26° from b and the last at 39° from a, 76° apart.", "Up to 9 eV, the mean ε₂, smoothed by 0.1 eV, has peaks of 4.3 at 2.5 eV, 8.0 at 3.8 eV and 4.7 at 6.8 eV.", "Light of 589 nm lies above the direct gap, so the index there is the real part of a complex one, which we haven't tested and which can change fast with the wavelength. The mean index doesn't rise from 656 nm to 486, where it is 2.65 and 2.28, so it has no Abbe number.", "Sunlight (AM1.5G) offers 13.8 mA/cm² above the band gap of 2.04 eV, of which a film 500 nm thick on a mirror, with no reflection at its front, absorbs 11.6. With only the radiative loss of a perfect absorber with that gap, a film's efficiency would be 18.4%. That is as uncertain as the absorption near the edge.", "The shift exceeds the gap that it corrects, so the strength of the absorption near the edge is uncertain. Where that absorption is strong, the index is uncertain too, even at long wavelengths. In a magnet one shift for all transitions is crude, and those within an ion's own shell, which colour many such crystals, are missing. If p, d or f levels of Ir form a band edge, spin–orbit coupling mixes them, which can brighten a weak or forbidden transition, though not one that parity forbids, and can shrink the spread between polarisations.", "The remaining notes are on the crystal's structure and ground state.", "The ground state's band edges weren't searched for again with spin–orbit coupling, so its gap with that may be too wide.", "Without a U, the gap in r²SCAN of a compound with moments on an open d shell can be several times too narrow."]}, "run_times": {"this_property": ["HSE06 single point with band energies (40 atoms, 16 k-points, bands at 5 k-points, spin-polarised): 4.6 min on 32 vCPUs (Intel Xeon).", "r²SCAN single point with independent-particle optics (40 atoms, 96 k-points, 363 bands, k·p interpolation between the k-points, spin-polarised): 7.4 min on 16 vCPUs (Intel Xeon).", "r²SCAN single point with independent-particle optics (40 atoms, 96 k-points, 1 k-point for the optics, 111 empty bands, spin-polarised): 3.1 min on 16 vCPUs (Intel Xeon).", "Together these used 5.2 vCPU-hours."]}}